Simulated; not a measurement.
{"formula": "Sr5Al9", "space_group": "R-3m", "property": "relaxed structure and formation energy", "method": {"name": "r²SCAN", "program": "dft", "known_error": "On alloys and other crystals with few anions or none in our tests, it missed measured formation enthalpies by 0.05 eV per atom and volumes by 1.5% on average."}, "notes": ["A learned potential took the relaxation's first steps, and DFT finished it. No distortion of lower symmetry was looked for, except any that an order of spins or orbitals brings, so the crystal may be unstable against one.", "The hull is built from a list of measured and predicted phases of these elements, in the same method. Most of those were relaxed by a learned potential and then loosely by DFT, which in a few left the potential's cell as it was.", "The states at the Fermi level are averaged over about 0.1 eV.", "A label such as Sr1 counts that element's sites, in the structure's order.", "The formation energy is relative to fcc Sr (ferromagnetic in r²SCAN, unlike the real metal; the moments lower it by about 8 meV per atom) and fcc Al.", "Our list of phases has no other structure of this formula, so none was compared."], "structure": {"cell": {"a": 5.861, "c": 35.613}, "sites": [["Sr", "3a", 0, 0, 0], ["Sr", "6c", 0, 0, 0.1832], ["Sr", "6c", 0, 0, 0.283], ["Al", "3b", 0, 0, 0.5], ["Al", "6c", 0, 0, 0.3764], ["Al", "18h", 0.1631, 0.8369, 0.1011]], "relaxed_in": "r²SCAN", "before_relaxation": {"source": "a measured one from the Crystallography Open Database", "space_group": "R-3m", "cell": {"a": 5.881, "c": 35.71}, "sites": [["Sr", "3a", 0, 0, 0], ["Sr", "6c", 0, 0, 0.1831], ["Sr", "6c", 0, 0, 0.2835], ["Al", "3b", 0, 0, 0.5], ["Al", "6c", 0, 0, 0.376], ["Al", "18h", 0.1621, 0.8379, 0.1009]]}}, "values": {"formation_energy_eV_per_atom": -0.297, "energy_above_hull_meV_per_atom": 0, "cohesive_energy_eV_per_atom": 3.25, "band_gap_eV": 0.0, "states_at_fermi_level_per_eV_per_atom": 0.41, "unenhanced_sommerfeld_coefficient_mJ_per_K2_per_mol_of_atoms": 0.98, "density_g_per_cm3": 3.2, "volume_Å3_per_atom": 25.23, "magnetic_order": "none", "dimensions_of_bonding": 3, "is_polar": false, "nearest_neighbours_Å": {"Al–Al": 2.69, "Sr–Al": 3.32}, "neighbours": {"Sr1": "12 Al (6 at 3.71 and 6 at 3.96 Å) and 6 Sr at 3.83 Å", "Sr2": "12 Al (3 at 3.36, 6 at 3.41 and 3 at 3.43 Å) and 4 Sr (1 at 3.55 and 3 at 3.58 Å)", "Sr3": "10 Al (1 at 3.32, 3 at 3.39 and 6 at 3.44 Å) and 4 Sr (1 at 3.55 and 3 at 3.83 Å)", "Al1": "6 Al at 2.91 Å and 6 Sr at 3.43 Å [icosahedron]", "Al2": "3 Al at 2.69 Å and 7 Sr (1 at 3.32, 3 at 3.39 and 3 at 3.71 Å)", "Al3": "6 Al at 2.69 to 2.99 Å and 6 Sr (5 at 3.36 to 3.44 and 1 at 3.96 Å) [icosahedron]"}, "lowest_mixture_of_other_formulas": [{"formula": "SrAl2", "space_group": "Imma", "share_of_atoms": 0.696, "formation_energy_eV_per_atom": -0.3, "structure_is_from": "the Materials Project"}, {"formula": "Sr7Al10", "space_group": "R-3m", "share_of_atoms": 0.304, "formation_energy_eV_per_atom": -0.29, "structure_is_by_analogy": true}], "energy_above_that_mixture_meV_per_atom": 0}, "measured": ["Measured at an unlisted temperature: a = 5.881 Å and c = 35.710 Å (Soviet Physics, Crystallography 32, 196, 1987; COD 1541202). The relaxed volume is 0.9% smaller. In the measured cell, the relaxed fractional coordinates put every atom within 0.02 Å of its measured place.", "Measured: volume 25.47 Å³/atom (diffraction)."], "notes_on_the_results": {"notes": ["The relaxed crystal is itself among the listed phases, one from the Materials Project, and the Materials Project or the COD lists a sample in its space group.", "No lower state came from starting with parallel or opposed spins."]}, "run_times": {"relaxation_and_ground_state": ["r²SCAN single point, 9 runs (14 atoms): from 3 s (100 k-points, light settings) to 24 s (100 k-points, spin-polarised, light settings) on 4 vCPUs (AMD EPYC), summing to 2.2 min.", "r²SCAN single point (14 atoms, 338 k-points): 4 s on 16 vCPUs (AMD EPYC).", "r²SCAN relaxation (14 atoms, 128 k-points, 4 steps): 12 s on 16 vCPUs (Intel Xeon).", "r²SCAN single point with band energies (14 atoms, 196 k-points, bands at 94 k-points): 6 s on 16 vCPUs (AMD EPYC).", "Together these used 15 vCPU-minutes."]}}